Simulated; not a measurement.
{"series": "Ions by the loss of Cl from AgClL (L neutral), in the gas", "what_changes": "the ligand L", "about": "These values are gathered from the members' own records, and the series may have further members that aren't given here. A pair of members is compared in the methods that have both. The methods disagree on it if two put it in opposite orders, each by more than any stated margin, and it's otherwise too close to tell if one is within that margin. Signs are counted likewise. A percentage is null where the mean size is within the margin. Agreement between methods doesn't show that they're right.", "quantities": [{"quantity": "the threshold at 0 K of dissociative attachment, with the electron on what is lost, in eV"}, {"quantity": "the threshold at 0 K of dissociative ionisation, in eV", "methods_and_checks": ["A threshold is the least energy that an electron has to bring for the parts at rest, with no barrier or resonance calculated, and a negative one means that the step gives out energy. Single points in PySCF, in a triple-zeta basis with diffuse functions (quadruple zeta for CCSD(T)), on ωB97X-D3(BJ) structures, with a shared spin–orbit shift and, unless the value is vertical, zero-point energy. A member may never have been made. Each ion has the lowest form that any start reached. Other isomers weren't searched for, and may lie lower. The check that follows covers only the members that are marked as within it. On 16 measured thresholds of dissociative ionisation (of halomethanes, three hydrides and three carbonyls), ωB97M-V is off by a mean of 0.25 eV (2.1%), which passes the limit of 3% that was set beforehand, as do its trends."], "members": [{"member": "e⁻ + AgCl(C2H4) → Ag(C2H4)⁺ + Cl + 2 e⁻ (L = C2H4, ethylene)", "ωB97M-V": 10.16, "PBE0-D3(BJ)": 10.25, "r²SCAN-D4": 10.51, "B2GP-PLYP-D3(BJ)": 10.21, "CCSD(T)": 10.28}, {"member": "e⁻ + AgCl(CO) → Ag(CO)⁺ + Cl + 2 e⁻ (L = CO, carbonyl)", "ωB97M-V": 10.58, "PBE0-D3(BJ)": 10.77, "r²SCAN-D4": 11.1, "B2GP-PLYP-D3(BJ)": 10.7, "CCSD(T)": 10.72}, {"member": "e⁻ + AgCl(N2) → Ag(N2)⁺ (rearranged) + Cl + 2 e⁻ (L = N2, dinitrogen)", "note": "Ag(N2)⁺ has 1 new Ag–N contact at a bonding distance (2.29 Å). So this value isn't comparable with an intact ion's.", "ωB97M-V": 10.47, "PBE0-D3(BJ)": 10.65, "r²SCAN-D4": 10.95, "B2GP-PLYP-D3(BJ)": 10.57, "CCSD(T)": 10.6}, {"member": "e⁻ + AgCl(CNMe) → Ag(CNMe)⁺ + Cl + 2 e⁻ (L = CNMe, methyl isocyanide)", "ωB97M-V": 9.86, "PBE0-D3(BJ)": 9.98, "r²SCAN-D4": 10.24, "B2GP-PLYP-D3(BJ)": 9.94, "CCSD(T)": 9.97}, {"member": "e⁻ + AgCl(PH3) → Ag(PH3)⁺ + Cl + 2 e⁻ (L = PH3, phosphine)", "ωB97M-V": 10.05, "PBE0-D3(BJ)": 10.11, "r²SCAN-D4": 10.34, "B2GP-PLYP-D3(BJ)": 10.09, "CCSD(T)": 10.16}, {"member": "e⁻ + AgCl(PMe3) → Ag(PMe3)⁺ + Cl + 2 e⁻ (L = PMe3, trimethylphosphine)", "ωB97M-V": 9.61, "PBE0-D3(BJ)": 9.6, "r²SCAN-D4": 9.8, "B2GP-PLYP-D3(BJ)": 9.63, "CCSD(T)": 9.7}, {"member": "e⁻ + AgCl(NH3) → Ag(NH3)⁺ + Cl + 2 e⁻ (L = NH3, ammine)", "ωB97M-V": 9.94, "PBE0-D3(BJ)": 10.03, "r²SCAN-D4": 10.26, "B2GP-PLYP-D3(BJ)": 10.01, "CCSD(T)": 10.06}], "agreement": {"margin": 0.05, "all methods": {"on_each_member's_sign": {"agree": 7, "disagree": 0}, "on_each_pair's_order": {"agree": 20, "disagree": 0, "too_close_to_tell": 1}}, "PBE0-D3(BJ) against ωB97M-V": {"on_each_member's_sign": {"agree": 7, "disagree": 0}, "on_each_pair's_order": {"agree": 20, "disagree": 0, "too_close_to_tell": 1}, "mean_difference": 0.103, "mean_absolute_difference_as_percent_of_the_mean_size": 1.0, "mean_absolute_difference_in_changes_between_members_as_percent_of_their_mean_size": 20.0}, "r²SCAN-D4 against ωB97M-V": {"on_each_member's_sign": {"agree": 7, "disagree": 0}, "on_each_pair's_order": {"agree": 20, "disagree": 0, "too_close_to_tell": 1}, "mean_difference": 0.361, "mean_absolute_difference_as_percent_of_the_mean_size": 3.6, "mean_absolute_difference_in_changes_between_members_as_percent_of_their_mean_size": 32.9}, "B2GP-PLYP-D3(BJ) against ωB97M-V": {"on_each_member's_sign": {"agree": 7, "disagree": 0}, "on_each_pair's_order": {"agree": 21, "disagree": 0}, "mean_difference": 0.0686, "mean_absolute_difference_as_percent_of_the_mean_size": 0.7, "mean_absolute_difference_in_changes_between_members_as_percent_of_their_mean_size": 10.3}, "CCSD(T) against ωB97M-V": {"on_each_member's_sign": {"agree": 7, "disagree": 0}, "on_each_pair's_order": {"agree": 21, "disagree": 0}, "mean_difference": 0.117, "mean_absolute_difference_as_percent_of_the_mean_size": 1.2, "mean_absolute_difference_in_changes_between_members_as_percent_of_their_mean_size": 4.6}}}, {"quantity": "the threshold at 0 K of dissociative attachment, with the electron on what remains, in eV"}]}